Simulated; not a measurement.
{"formula": "ZnCr2TiO6", "space_group": "R3", "property": "electric field gradients and quadrupole couplings", "method": {"name": "r²SCAN+U (U = 1 eV on Cr and 1.4 eV on Ti)", "program": "dft", "known_error": "In our tests on 74 crystals, none a known magnet or with a U, 83 quadrupole couplings lay typically 10% from the measured ones, but small ones can be far off, and in four salts with nearly degenerate d orbitals Fe's Mössbauer splittings were mostly 1.6 to 3 times too large."}, "notes": ["The gradients are for atoms at rest. Vzz is the tensor's principal value of largest size. A coupling is the size of eQVzz/h, for the isotope's tabulated quadrupole moment Q (Stone, IAEA, INDC(NDS)-0833, 2021). A site's number counts its element's sites in the structure's order.", "The gradients are those of the magnetic state, whose order, uneven filling of the orbitals or slight distortion can give a site a gradient or an asymmetry that the structure's symmetry forbids. Where it makes a site's atoms differ, the largest is given. An NQR line leaves out the hyperfine field of that order, which would split it.", "The remaining notes are on the crystal's structure and ground state.", "In our tests on oxides, the gap in r²SCAN with a U missed measured ones by 0.5 eV on average, and was about as often too wide as too narrow.", "r²SCAN+U can choose the wrong magnetic order, or give one to a crystal that really has none."], "values": {"sites": {"Zn": {"Vzz_1e21_V_per_m2": 6.54, "asymmetry": 0.0, "Vzz_axis": "along c", "isotope": "67Zn", "quadrupole_coupling_size_MHz": 19.3, "highest_NQR_line_MHz": 5.79}, "Cr1": {"Vzz_1e21_V_per_m2": 0.35, "asymmetry": 0.0, "isotope": "53Cr", "quadrupole_coupling_size_MHz": 1.26, "highest_NQR_line_MHz": 0.628}, "Cr2": {"Vzz_1e21_V_per_m2": -0.36, "asymmetry": 0.0, "isotope": "53Cr", "quadrupole_coupling_size_MHz": 1.3, "highest_NQR_line_MHz": 0.651}, "Ti": {"Vzz_1e21_V_per_m2": 3.55, "asymmetry": 0.0, "isotope": "49Ti", "quadrupole_coupling_size_MHz": 21.2, "highest_NQR_line_MHz": 4.55}, "O1": {"Vzz_1e21_V_per_m2": 3.5, "asymmetry": 0.78, "isotope": "17O", "quadrupole_coupling_size_MHz": 2.17, "highest_NQR_line_MHz": 0.595}, "O2": {"Vzz_1e21_V_per_m2": -4.3, "asymmetry": 0.6, "isotope": "17O", "quadrupole_coupling_size_MHz": 2.66, "highest_NQR_line_MHz": 0.753}}}, "structure": {"cell": {"a": 5.045, "c": 13.645}, "sites": [["Zn", "3a", 0, 0, 0], ["Cr", "3a", 0, 0, 0.2161], ["Cr", "3a", 0, 0, 0.7173], ["Ti", "3a", 0, 0, 0.5135], ["O", "9b", -0.0013, 0.3151, 0.1249], ["O", "9b", 0.0484, 0.6854, 0.2863]], "relaxed_in": "r²SCAN+U (U = 1 eV on Cr and 1.4 eV on Ti)", "starting_structure": "a calculated one from the Alexandria database"}, "ground_state": {"method": "r²SCAN+U", "program": "dft", "energy_above_hull_meV_per_atom": 70, "magnetic_order": "ferromagnetic"}, "run_times": {"this_property": ["r²SCAN+U single point with electric field gradients (10 atoms, 8×8×8 k-mesh, spin-polarised): 21 s on 16 vCPUs (AMD EPYC)."]}}